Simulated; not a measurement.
{"film": "amorphous In–Ga–Zn oxide (In:Ga:Zn = 3:2:1)", "defect": "one H in an oxygen vacancy", "method": "Plane-wave PAW DFT in VASP 6.6.1, with the potentials In_d, Ga_d_GW, Zn, O and H, at 450 eV, in a periodic amorphous cell of about 72 metal atoms, made self-consistent at the one k-point (¼, ¼, ¼). Each run begins with a rough one in PBEsol, which in a charged cell gives a BRMIX warning, as it starts from neutral atoms. Every run is a single point at a structure that r²SCAN relaxed in our DFT code, in a cell that a learned potential had quenched. A defect's structure is a minimum from a search about one site. It needn't be the lowest there, nor its charge the stable one. The cell has one defect for about 100 O, and a uniform background cancels any charge. Its O are matched to the perfect film's by the least movement, which also names any vacant site, and a distance from the defect is from the nearest of that site and its H. r²SCAN and LAK are meta-GGAs, and HSE06 is a screened hybrid. A hyperfine coupling, as ESR or ENDOR sees it, is between the cell's one unpaired electron and a nucleus, with the atoms at rest, scalar relativity and no spin–orbit coupling. It has an isotropic (Fermi contact) part and a dipolar one, and its principal values include both. The core's polarisation is included for O, and left out for the metals. The nuclear g-factors are 5.586 for ¹H, −0.758 for ¹⁷O, 1.231 for ¹¹⁵In, 1.344 for ⁶⁹Ga and 0.350 for ⁶⁷Zn, from PySCF's table. An atom's spin is that within its own sphere, so the atoms' spins add up to less than one, and H's small sphere holds only about 37% of a neutral H atom's. The spread is the share of the atoms over which the spin lies, by the participation ratio of their spins' sizes. The pattern's standard deviation is that in field of all the ESR lines together, resolved splittings included, from the couplings of all the cell's In, Ga and H, taken as those isotopes, over all directions, at a g of 2 and in a much greater field. It isn't one line's width, and where one nucleus gives most of it, ESR may see separate lines. In, Ga and Zn count as bonded to O within 2.65, 2.35 and 2.5 Å, and to H within 2.45, 2.2 and 2.25, and H to O within 1.3.", "film's_making": "The film is modelled by 8 cubic, periodic and stoichiometric cells of 174 atoms, with no surface and no hydrogen of their own. A learned potential cooled each from a melt, at 10 K/ps from 1,900 to 700 K, at no pressure. r²SCAN relaxed the cells to zero pressure, though a cube keeps a shear stress of about 1 GPa, and aged them: it put a vacancy (neutral, and +2) or a proton at each O, or a hydride beside each metal atom, relaxed, undid that and relaxed again, and kept any form that was over 0.04 eV lower with no O–O or metal–metal bond. A wider search can still find lower ones. A sputtered or ALD film isn't made so, and its structure may differ.", "known_errors": "Such a form is almost never the stable one, and many sites have none. Of about 2,100, 99% lay over the mean of the two neighbouring charges in HSE06, and a neutral H atom by 1.7 to 3.2 eV. In eight small radicals in r²SCAN, each element's largest principal values were on average within 3% of those of PySCF with all electrons. In another, whose spin lies in a p orbital of O, r²SCAN's isotropic part there was 50% too large, and HSE06's 4%. At a Zn with spin in its d shell, the core's term that is left out can exceed the isotropic coupling. In six defects' cells in r²SCAN, four k-points moved the largest isotropic coupling by at most 3%, though in three the gap closed, so a larger cell, which wasn't tried, might not hold the electron so. LAK's and HSE06's values are at r²SCAN's structure, and would differ at their own. No second code has repeated a film.", "lab_check": "Against the largest principal values at ten nuclei, of interstitial Zn in ZnSe, H in CaF₂, muonium in MgO and the radicals ZnH, GaO and InO, HSE06's median miss was 5%, with eight within 30%, which passes our bars of 15% and three quarters. r²SCAN's was 5%, and LAK's 6%. But the only Ga and In among them, in GaO and InO, were 46 and 68% too small in HSE06, 30 and 44% in r²SCAN, and 10 and 12% in LAK. We found no measured coupling of a vacancy, or in a film.", "series": "Hyperfine couplings: single H atoms in oxygen vacancies in amorphous In–Ga–Zn oxide (In:Ga:Zn = 3:2:1)", "cell": {"name": "cell 1, site 157, from a later search", "atoms_with_no_defect": "In36 Ga24 Zn12 O102", "side_Å": 13.07, "film's_density_g/cm³": 6.15}, "charge": "0", "hydrogen_is": "H on metal", "metals_about_the_vacant_site_in_the_perfect_film": "In2GaZn", "atoms_within_4_Å_of_the_defect_or_described_below,_by_their_numbers_in_this_cell,_xyz_in_Å": "the vacant site: -0.35 0.84 0.40; H 173: 0.00 0.00 0.00; Zn 70: 0.25 1.05 -1.36; In 17: -0.41 -1.56 1.07; Ga 48: -2.07 1.86 0.74; O 118: 0.89 -0.44 -2.53; O 110: 1.47 -1.27 2.03; O 133: 1.87 2.23 -0.62; O 85: -1.91 0.20 -2.21; O 77: -2.46 -1.47 0.79; O 79: -0.95 -2.39 -1.54; O 73: -2.34 1.62 2.56; In 7: 1.94 2.57 1.42; O 151: 0.89 1.91 3.01; Ga 47: -0.77 -1.17 -2.89; O 99: -0.92 -0.87 3.06; O 153: -2.41 3.31 -0.34; O 137: -3.70 1.00 0.28; O 127: -0.36 2.46 -2.62; In 19: -3.29 -0.71 -0.96; In 12: 0.97 -0.02 3.76; O 121: 3.73 -0.14 -0.34; Zn 68: -1.07 3.96 -1.57; Ga 58: 3.44 1.33 -1.36; In 35: -4.38 4.08 -0.31; In 10: -3.24 3.19 3.50", "about_this_form": ["In r²SCAN this form's highest filled level lies over the conduction edge or within 0.3 eV of it, so in a larger cell the band may take its electrons."], "electrons": "one more than O²⁻, OH⁻, H⁻ and H₂ need", "spin's_spread": {"r²SCAN": 0.034, "LAK": 0.032, "HSE06": 0.028}, "atom_with_the_most_spin_in_its_sphere": {"r²SCAN": "Ga 48", "LAK": "Ga 48", "HSE06": "Ga 48"}, "nuclei,_which_are_any_H_and_the_atoms_with_the_most_spin_or_contact_density": [{"nucleus": "¹H of atom 173", "neighbours_(and_how_many_O_each_metal_has)": "Zn at 1.74 Å (4 O), In at 1.94 Å (4 O); nearest O at 2.72 and 2.81 Å", "spin_in_s,_p_and_d": {"r²SCAN": "0.023 0.001 0.000", "LAK": "0.022 0.001 0.000", "HSE06": "0.020 0.001 0.000"}, "isotropic_coupling_MHz": {"r²SCAN": 94, "LAK": 89, "HSE06": 77}, "principal_values_MHz": {"r²SCAN": [89, 90, 102], "LAK": [84, 85, 97], "HSE06": [71, 73, 86]}}, {"nucleus": "⁶⁹Ga of atom 48", "neighbours": "O at 1.85, 1.85 and 1.90 Å; nearest metal Ga at 3.03 Å", "from_the_defect_Å": 2.02, "in_the_perfect_film": "O at 1.84, 1.85, 1.88 and 1.89 Å; nearest metal Ga at 3.03 Å", "moved_from_there_Å": 0.2, "spin_in_s,_p_and_d": {"r²SCAN": "0.129 0.103 0.005", "LAK": "0.137 0.106 0.004", "HSE06": "0.137 0.107 0.009"}, "isotropic_coupling_MHz": {"r²SCAN": 2537, "LAK": 2732, "HSE06": 2652}, "principal_values_MHz": {"r²SCAN": [2474, 2476, 2662], "LAK": [2662, 2663, 2870], "HSE06": [2585, 2587, 2785]}}, {"nucleus": "¹⁷O of atom 153", "neighbours_(and_how_many_O_each_metal_has)": "Ga at 1.85 Å (3 O), Zn at 1.93 Å (4 O), In at 2.11 Å (5 O)", "from_the_defect_Å": 3.3, "in_the_perfect_film": "Ga at 1.85 Å (4 O), Zn at 1.95 Å (4 O), In at 2.16 Å (5 O)", "moved_from_there_Å": 0.21, "spin_in_s,_p_and_d": {"r²SCAN": "0.012 0.045 0.000", "LAK": "0.012 0.053 0.000", "HSE06": "0.013 0.045 0.000"}, "isotropic_coupling_MHz": {"r²SCAN": -107, "LAK": -108, "HSE06": -113}, "principal_values_MHz": {"r²SCAN": [-98, -98, -126], "LAK": [-98, -98, -127], "HSE06": [-102, -103, -133]}}, {"nucleus": "¹⁷O of atom 73", "neighbours_(and_how_many_O_each_metal_has)": "Ga at 1.85 Å (3 O), In at 2.04 Å (6 O), In at 2.28 Å (6 O)", "from_the_defect_Å": 3.04, "in_the_perfect_film": "Ga at 1.84 Å (4 O), In at 2.04 Å (6 O), In at 2.28 Å (6 O)", "moved_from_there_Å": 0.04, "spin_in_s,_p_and_d": {"r²SCAN": "0.007 0.034 0.000", "LAK": "0.008 0.041 0.000", "HSE06": "0.008 0.034 0.000"}, "isotropic_coupling_MHz": {"r²SCAN": -68.7, "LAK": -70.6, "HSE06": -70.5}, "principal_values_MHz": {"r²SCAN": [-60.9, -61.9, -83.4], "LAK": [-62.1, -63.1, -86.5], "HSE06": [-62.5, -63.2, -85.6]}}, {"nucleus": "¹¹⁵In of atom 17", "neighbours": "O at 2.07, 2.12, 2.17 and 2.22 Å; H at 1.94 Å; nearest metal In at 3.25 Å", "from_the_defect_Å": 1.94, "in_the_perfect_film": "O at 2.03, 2.08, 2.12, 2.33 and 2.36 Å; nearest metal In at 3.28 Å", "moved_from_there_Å": 0.2, "spin_in_s,_p_and_d": {"r²SCAN": "0.016 0.015 0.004", "LAK": "0.017 0.017 0.003", "HSE06": "0.019 0.015 0.004"}, "isotropic_coupling_MHz": {"r²SCAN": 485, "LAK": 477, "HSE06": 523}, "principal_values_MHz": {"r²SCAN": [467, 469, 519], "LAK": [458, 460, 512], "HSE06": [504, 506, 558]}}, {"nucleus": "¹¹⁵In of atom 35", "neighbours": "O at 2.07, 2.11, 2.21, 2.21 and 2.29 Å; nearest metal Zn at 3.32 Å", "from_the_defect_Å": 5.21, "in_the_perfect_film": "O at 2.09, 2.16, 2.22, 2.24 and 2.27 Å; nearest metal Ga at 3.34 Å", "moved_from_there_Å": 0.14, "spin_in_s,_p_and_d": {"r²SCAN": "0.018 0.006 0.000", "LAK": "0.018 0.006 0.000", "HSE06": "0.018 0.006 0.001"}, "isotropic_coupling_MHz": {"r²SCAN": 571, "LAK": 488, "HSE06": 517}, "principal_values_MHz": {"r²SCAN": [564, 565, 583], "LAK": [481, 481, 501], "HSE06": [510, 510, 531]}}, {"nucleus": "¹¹⁵In of atom 10", "neighbours": "O at 2.03, 2.04, 2.17, 2.22, 2.33 and 2.48 Å; nearest metal In at 3.07 Å", "from_the_defect_Å": 4.85, "in_the_perfect_film": "O at 2.04, 2.04, 2.17, 2.20, 2.34 and 2.49 Å; nearest metal In at 3.07 Å", "moved_from_there_Å": 0.03, "spin_in_s,_p_and_d": {"r²SCAN": "0.007 0.001 0.000", "LAK": "0.006 0.001 0.000", "HSE06": "0.007 0.001 0.000"}, "isotropic_coupling_MHz": {"r²SCAN": 218, "LAK": 181, "HSE06": 193}, "principal_values_MHz": {"r²SCAN": [216, 217, 221], "LAK": [179, 179, 185], "HSE06": [191, 191, 196]}}], "ESR_pattern's_standard_deviation_mT": {"whole": {"r²SCAN": 130.2, "LAK": 131.5, "HSE06": 132.1}, "without_the_nucleus_that_adds_most": {"r²SCAN": 81.7, "LAK": 73.3, "HSE06": 78.8}}, "run_times": ["r²SCAN single point with spin, and hyperfine couplings, in VASP (174 atoms): 1,807 s on 16 vCPUs (Intel Xeon).", "LAK single point with spin, and hyperfine couplings, in VASP (174 atoms): 2,136 s on 16 vCPUs (Intel Xeon).", "HSE06 single point with spin, and hyperfine couplings, in VASP (174 atoms): 2,915 s on 32 vCPUs (Intel Xeon)."]}